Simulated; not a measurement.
{"formula": "MoSe2", "space_group": "R3m", "property": "spontaneous polarisation and its reversal", "method": {"name": "r²SCAN+rVV10, with a search for a non-polar structure from which the Berry phase could be followed, at 0 K", "program": "The DFT code, with our own scripts for that search"}, "notes": ["The reference was relaxed with its symmetry held, and is given with its own axes, origin and order of sites."], "caution": "Some of these results are doubtful; see the notes after them.", "structure": {"cell": {"a": 3.308, "c": 19.604}, "sites": [["Mo", "3a", 0, 0, 0], ["Se", "3a", 0, 0, 0.2489], ["Se", "3a", 0, 0, 0.4178]], "relaxed_in": "r²SCAN+rVV10", "starting_structure": "a calculated one from the Open Quantum Materials Database"}, "values": {"spontaneous_polarisation_μC_per_cm2": null, "switching_barrier_upper_bound_meV_per_atom": null, "polar_well_depth_upper_bound_meV_per_atom": null, "ideal_switching_field_upper_bound_MV_per_cm": null, "reference_energy_above_the_crystal_meV_per_atom": 247, "reference_structure": {"space_group": "R-3m", "cell": {"a": 3.288, "c": 19.469}, "sites": [["Mo", "3a", 0, 0, 0], ["Se", "6c", 0, 0, 0.2463]]}}, "ground_state": {"method": "r²SCAN+rVV10", "program": "dft", "energy_above_hull_meV_per_atom": 0, "magnetic_order": "none"}, "notes_on_the_results": {"notes": ["No polarisation or barrier is given. The reference is a non-polar structure halfway to the reversed crystal, but it has no gap, or one under 0.15 eV, in r²SCAN+rVV10 (whose gaps are usually too narrow). Routes that move the atoms far, as a large turn of a group does, or that shear the cell much, as sliding layers do, aren't tried.", "With no path to it, a reference this high says little of how firmly the crystal is polar, and no depth is given for the polar well.", "The remaining notes are on the crystal's structure and ground state.", "At its size, the gap in r²SCAN+rVV10 is typically 20 to 40% too narrow, by our tests, and can be under half the real one."], "on_the_method": {"known_error": "In our tests on eight crystals a second program repeated the reference's energy within about 4 meV per atom, but those references all had sound paths to their crystals, and lay less than 200 meV per atom above them."}}, "run_times": {"this_property": ["r²SCAN+rVV10 relaxation (3 atoms, 144 k-points, 18 steps): 62 s on 4 vCPUs (AMD EPYC).", "r²SCAN+rVV10 relaxation, 2 runs (3 atoms): 32 s (605 k-points, 7 steps) and 61 s (3,600 k-points, 6 steps) on 16 vCPUs.", "Together these used 29 vCPU-minutes."]}}